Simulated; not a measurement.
{"formula": "Cu2MnIn", "space_group": "Fm-3m", "property": "relaxed structure and ground state", "method": {"name": "optB88-vdW", "program": "VASP 6.6.1", "in_general": "The crystal is relaxed with density functional theory in VASP, a plane-wave PAW code, using optB88-vdW, a nonlocal van der Waals functional, with spin. DFT starts from a learned potential's guess (PET-MAD or PET-OMat) where that lies near the starting structure, and from the starting structure too where the guess goes far. A few collinear magnetic orders are tried wherever a moment survives, and the relaxation keeps the starting symmetry unless such an order lowers it. All this is at 0 K, for perfectly ordered crystals, without zero-point energy, spin–orbit coupling or a Hubbard U. VASP gives the energies, forces and stresses, and our own optimiser moves the atoms and the cell, with the stress corrected for the finite cutoff.", "caveats": ["This functional's exchange is a GGA's, which makes a magnetic insulator's gap far too narrow, or closes it. In our test rev-vdW-DF2 gave NiCl₂ 1.0 eV, where HSE06 gave 4.2."]}, "notes": ["This functional's exchange is a GGA's, which makes a magnetic insulator's gap far too narrow, or closes it. In our test rev-vdW-DF2 gave NiCl₂ 1.0 eV, where HSE06 gave 4.2."], "values": {"volume_Å3_per_atom": 14.84, "density_g_per_cm3": 8.31, "formation_energy_eV_per_atom": 0.093, "band_gap_eV": 0.0, "magnetic_order": "ferromagnetic", "net_spin_moment_μB_per_formula_unit": 3.68, "largest_atomic_spin_moment_μB": 3.6}, "structure": {"cell": {"a": 6.192}, "sites": [["Cu", "8c", 0.25, 0.25, 0.25], ["Mn", "4a", 0, 0, 0], ["In", "4b", 0.5, 0.5, 0.5]], "relaxed_in": "optB88-vdW", "starting_structure": "a measured one from the Crystallography Open Database", "before_relaxation": {"space_group": "Fm-3m", "cell": {"a": 6.187}, "sites": [["Cu", "8c", 0.25, 0.25, 0.25], ["Mn", "4a", 0, 0, 0], ["In", "4b", 0.5, 0.5, 0.5]]}}, "measured": ["Measured at an unlisted temperature: a = 6.187 Å (Physica Status Solidi, Sectio A: Applied Research 3, 959, 1970; COD 1524976). The relaxed volume is 0.2% larger."], "notes_on_the_results": {"notes": ["Relaxed Cu₂MnIn: space group Fm-3m, 4 atoms in the primitive cell, 14.84 Å³ per atom, 8.31 g/cm³", "Neighbours: Cu has 4 In at 2.68 Å, 4 Mn at 2.68 Å and 6 Cu at 3.10 Å. Mn has 8 Cu at 2.68 Å and 6 In at 3.10 Å. In has 8 Cu at 2.68 Å and 6 Mn at 3.10 Å.", "Formation energy: 0.093 eV per atom, from fcc Cu (space group Fm-3m), antiferromagnetic γ-Mn (space group I4/mmm, not its usual form) and tetragonal In (space group I4/mmm).", "Magnetism: ferromagnetic, with a net moment of 3.68 μB per formula unit (μ₀M = 0.722 T). The moments within atomic spheres, whose radii are about 0.4 of each atom's shortest bond and so grow with it, are Mn 3.60, In −0.04 μB.", "This is the lowest state found from five collinear starts. On the structure relaxed from parallel spins, rougher runs with fewer k-points give the states these energies in meV per Mn, by the share of Mn–Mn pairs that are opposed: parallel, 0; 1/4 at 4.38 Å and half at 6.20 Å, +30; 2/3 at 4.38 Å and none at 6.20 Å, +87; half at 4.38 Å and all at 6.20 Å, +153. With each relaxed and with the full k-points, the best other state of short period lies 68 meV per Mn higher. An order that turns over less often, as with two layers up and two down, or unevenly, as with one spin in four, lies closer to parallel spins, at +31 meV per Mn with the full k-points, but isn't counted as the best other state. The list leaves out further states, from +160 up.", "Band gap (optB88-vdW): none, so it is a metal. The density of states at the Fermi level, averaged over about 0.1 eV, is 0.36 per eV per atom. Its spin polarisation is 12%, in favour of the minority spin."]}, "run_times": {"this_calculation": ["VASP, optB88-vdW single point, 7 runs (spin-polarised): from 26 s (4 atoms, 8×8×8 k-mesh, light settings) to 2.2 min (8 atoms, 256 k-points, light settings) on 16 vCPUs, summing to 7.6 min.", "VASP, optB88-vdW single point, 3 runs (16 atoms, spin-polarised): from 2.0 min (128 k-points, light settings) to 4.6 min (256 k-points) on 32 vCPUs (AMD EPYC), summing to 10 min.", "The learned potential PET-OMat, finite-difference Hessian to precondition DFT's relaxation, 5 runs: from 5 s to 7 s (both of those: 8 atoms) on 4 vCPUs (AMD EPYC), summing to 30 s.", "VASP, optB88-vdW relaxation, 5 runs (spin-polarised): from 1.9 min (4 atoms, 7×7×7 k-mesh, 3 steps) to 11 min (8 atoms, 245 k-points, 7 steps) on 16 vCPUs, summing to 26 min.", "VASP, optB88-vdW single point with band energies (4 atoms, 12×12×12 k-mesh, bands at 72 k-points, spin-polarised): 83 s on 16 vCPUs (Intel Xeon).", "Together these used 15 vCPU-hours."]}}